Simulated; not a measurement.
{"material": "ScNi₂Ga on Si(111)", "family": "metallic compounds on silicon and germanium", "design": {"semiconductor": "Si", "face": "(111)", "contact": "ScNi2Ga"}, "name": "ScNi₂Ga on Si(111)", "semiconductor": "Si", "semiconductor_face": "(111)", "contact": "ScNi2Ga", "contact_structure": "relaxed from COD 1523490", "contact_space_group": "Fm-3m", "spin": "none, so any magnetic order is left out", "terminating_element": null, "segregated_element": null, "method": "Periodic cells of alternating semiconductor and contact, each with two interfaces and its own orientation of the contact, which takes the strain. The learned potential PET-MAD chose each cell's endings and arrangement. Our DFT code then relaxed all but the semiconductor's middle in r²SCAN (PAW, 480 eV). A barrier joins r²SCAN's Fermi level to the bulk's HSE06 band edges through the electrostatic potential in that middle, with spin–orbit coupling in the valence edge. It and the interface energy are means of the cell's two interfaces. The interface energy is against the bulk semiconductor and the strained contact, whose strain energy is the learned potential's, at the chemical potentials given, which are in the middle of any range that is left free, and against the pure element for any added atoms. That with no reservoir has each cell at the potentials that favour it least, of those that the two crystals allow. A relaxation has settled once its forces are under 0.12 eV/Å and the next step promises under 0.03 eV, or once they are under 0.35 eV/Å and two steps have gained under 0.03 eV.", "check_against_measurements": {"summary": "This method failed its comparison with measurements on such contacts. Against published barriers of 12 compound contacts on Si and Ge, half of them sputtered nitrides and most with one reading, it was 0.30 eV off (root mean square). The difference between two contacts was 0.36 eV off, which is worse than the 0.26 eV of predicting none, and had the right sign in only 7 of 18 pairs that differ by 0.2 eV or more. Three of the nitrides, including the worst miss, had an amorphous layer at the interface, which the calculation lacks, but it fails without them too. SiGe and interface energies are unchecked. So these values are this method's, and aren't known to be a real contact's.", "properties": {}}, "notes": ["every interface is clean and at 0 K; the search lets the outer 3 to 4 Å of each crystal mix, which for a reactive metal can take up most or all of the contact, as that may be only 11 Å thick", "the search is short and can miss the lowest arrangement, and the barriers have no image lowering or band bending", "the k-mesh is shifted to leave out the zone's centre, so states at a band's very edge aren't sampled; a negative barrier means that the Fermi level lies in the band, and its size is rough", "VASP supplied the band edges' small steps from the k-mesh to the true extrema, and the spin–orbit shift"], "caution": "Some of these results are doubtful; see the notes after them.", "electron_barrier_eV": 0.25, "hole_barrier_eV": 0.87, "hse06_band_gap_eV": 1.12, "interface_energy_J_per_m2": -0.18, "interface_energy_with_no_reservoir_J_per_m2": 0.59, "values_are": "means over the cells", "cells_without_a_result": 0, "barrier_standard_error_eV": 0.14, "barrier_standard_error_is": "from the 0.14 eV by which such a contact's cells usually scatter", "chemical_potentials_against_the_elements_eV": {"Si": 0.0, "Sc": -0.76, "Ni": -0.38, "Ga": -0.76}, "cells": [{"contact_face": "(111)", "contact_strains_percent": [4.9, 4.9], "area_angstrom2": 51.3, "formula": "Ga9Ni25Sc14Si59", "electron_barrier_eV": 0.25, "hole_barrier_eV": 0.87, "interface_energy_J_per_m2": -0.18, "rough_electron_barriers_at_the_semiconductors_upper_and_lower_faces_from_the_field_in_its_middle_eV": [0.17, 0.33], "depth_of_the_deepest_atom_whose_bonding_differs_from_the_bulks_angstrom": 7.1, "k_mesh": [4, 4, 1], "largest_force_eV_per_angstrom": 0.11, "relaxation_settled": true, "thickest_mixed_layer_angstrom": 3.2, "contact_atoms": 48, "contact_atoms_over_3.6_angstrom_from_the_semiconductors": 26, "structure_from_the_learned_potential": {"lattice_angstrom": [[7.693, 0.0, 0.0], [-3.846, 6.662, 0.0], [-2.399, 2.58, 35.028]], "species": ["Ga", "Ga", "Ga", "Ni", "Ni", "Ni", "Sc", "Sc", "Sc", "Ni", "Ni", "Si", "Si", "Si", "Si", "Ni", "Si", "Si", "Si", "Si", "Sc", "Si", "Si", "Si", "Si", "Si", "Si", "Si", "Si", "Si", "Si", "Si", "Si", "Si", "Si", "Si", "Si", "Si", "Si", "Si", "Si", "Si", "Si", "Si", "Si", "Si", "Si", "Si", "Si", "Si", "Si", "Si", "Si", "Si", "Si", "Si", "Si", "Si", "Si", "Si", "Si", "Si", "Sc", "Si", "Si", "Si", "Ni", "Si", "Si", "Si", "Si", "Ni", "Si", "Si", "Si", "Ni", "Ni", "Sc", "Sc", "Sc", "Ni", "Ni", "Ni", "Ga", "Ga", "Ga", "Ni", "Ni", "Ni", "Sc", "Sc", "Sc", "Ni", "Ni", "Ni", "Ga", "Ga", "Ga", "Ni", "Ni", "Ni", "Sc", "Sc", "Sc", "Ni", "Ni", "Ni"], "cartesian_positions_angstrom": [[-1.635, 4.958, -15.286], [5.936, 0.569, -15.153], [2.07, 2.518, -15.162], [1.796, 4.848, -14.324], [3.574, 0.359, -14.439], [-0.404, 2.577, -14.267], [4.647, 3.117, -13.55], [0.761, 0.114, -13.514], [-0.403, 4.925, -12.682], [1.53, 2.742, -12.605], [5.568, 0.263, -12.67], [2.633, 4.811, -12.364], [3.333, 1.101, -12.306], [-0.602, 2.096, -12.017], [-2.9, 5.099, -11.352], [3.361, 3.122, -10.978], [1.109, 3.761, -10.586], [6.879, 0.087, -10.68], [0.662, 6.267, -10.545], [5.546, 3.065, -10.492], [1.732, 0.937, -10.24], [2.005, 3.328, -8.397], [0.039, 6.64, -8.259], [7.615, -0.0, -8.278], [-1.856, 3.339, -8.203], [1.908, 1.103, -7.494], [0.081, 4.422, -7.451], [3.891, 4.443, -7.49], [5.754, 1.139, -7.418], [1.923, 1.11, -5.104], [0.0, 4.442, -5.104], [5.77, 1.11, -5.104], [3.846, 4.442, -5.104], [3.846, 2.221, -4.318], [1.923, 5.552, -4.318], [0.0, 2.221, -4.318], [-1.923, 5.552, -4.318], [3.846, 2.221, -1.963], [1.923, 5.552, -1.963], [0.0, 2.221, -1.963], [-1.923, 5.552, -1.963], [-1.923, 3.331, -1.178], [-3.846, 6.662, -1.178], [1.923, 3.331, -1.178], [0.0, 6.662, -1.178], [-1.923, 3.331, 1.178], [-3.846, 6.662, 1.178], [1.923, 3.331, 1.178], [0.0, 6.662, 1.178], [0.0, 4.442, 1.963], [1.923, 1.11, 1.963], [3.846, 4.442, 1.963], [5.77, 1.11, 1.963], [0.0, 4.442, 4.318], [1.923, 1.11, 4.318], [3.846, 4.442, 4.318], [5.77, 1.11, 4.318], [1.923, 5.552, 5.104], [3.846, 2.221, 5.104], [-1.923, 5.552, 5.104], [0.0, 2.221, 5.104], [4.868, 4.411, 7.093], [-0.162, 4.324, 7.081], [3.179, 1.911, 7.282], [2.113, 5.654, 7.459], [0.67, 1.672, 7.485], [-1.675, 6.478, 7.57], [4.279, 0.266, 8.586], [4.048, 6.136, 8.569], [2.046, 3.506, 8.603], [5.479, 2.615, 8.741], [-0.029, 3.02, 9.305], [-1.09, 5.306, 9.717], [3.852, 3.546, 10.22], [7.003, 1.043, 10.234], [4.712, 1.229, 10.612], [4.512, 5.689, 10.716], [1.608, 5.212, 11.124], [1.877, 1.597, 11.125], [-1.384, 3.348, 11.685], [-0.852, 6.145, 11.888], [3.567, 3.363, 12.417], [6.807, 0.432, 12.302], [4.602, 1.134, 13.145], [4.673, 5.527, 13.158], [1.067, 3.31, 13.205], [5.692, 3.333, 14.146], [2.173, 5.435, 13.959], [2.158, 1.11, 13.81], [-0.463, 5.525, 14.576], [7.253, 1.13, 14.721], [3.328, 3.266, 15.015], [4.714, 1.02, 15.752], [0.619, 3.528, 15.514], [4.635, 5.614, 15.58], [6.029, 3.117, 16.543], [2.079, 5.525, 16.44], [2.213, 0.87, 16.381], [-0.378, 5.344, 17.27], [7.324, 0.798, 17.305], [3.675, 2.781, 17.482], [4.816, 0.762, 18.455], [0.964, 3.111, 18.014], [4.754, 5.273, 18.12], [6.086, 3.151, 18.996], [2.272, 5.144, 18.96], [2.022, 0.912, 18.771]]}, "structure_relaxed_in_r2scan": {"lattice_angstrom": [[7.693, 0.0, 0.0], [-3.846, 6.662, 0.0], [-2.361, 2.546, 35.005]], "species": ["Ga", "Ga", "Ga", "Ni", "Ni", "Ni", "Sc", "Sc", "Sc", "Ni", "Ni", "Si", "Si", "Si", "Si", "Ni", "Si", "Si", "Si", "Si", "Sc", "Si", "Si", "Si", "Si", "Si", "Si", "Si", "Si", "Si", "Si", "Si", "Si", "Si", "Si", "Si", "Si", "Si", "Si", "Si", "Si", "Si", "Si", "Si", "Si", "Si", "Si", "Si", "Si", "Si", "Si", "Si", "Si", "Si", "Si", "Si", "Si", "Si", "Si", "Si", "Si", "Si", "Sc", "Si", "Si", "Si", "Ni", "Si", "Si", "Si", "Si", "Ni", "Si", "Si", "Si", "Ni", "Ni", "Sc", "Sc", "Sc", "Ni", "Ni", "Ni", "Ga", "Ga", "Ga", "Ni", "Ni", "Ni", "Sc", "Sc", "Sc", "Ni", "Ni", "Ni", "Ga", "Ga", "Ga", "Ni", "Ni", "Ni", "Sc", "Sc", "Sc", "Ni", "Ni", "Ni"], "cartesian_positions_angstrom": [[-1.665, 4.994, -15.275], [5.927, 0.58, -15.135], [2.075, 2.527, -15.185], [1.856, 4.834, -14.355], [3.561, 0.421, -14.439], [-0.383, 2.508, -14.249], [4.641, 3.119, -13.561], [0.728, 0.079, -13.514], [-0.405, 4.941, -12.73], [1.537, 2.718, -12.639], [5.536, 0.239, -12.676], [2.583, 4.778, -12.354], [3.318, 1.092, -12.304], [-0.598, 2.09, -12.012], [-2.912, 5.086, -11.383], [3.36, 3.101, -10.991], [1.099, 3.742, -10.605], [6.871, 0.075, -10.711], [0.692, 6.224, -10.559], [5.538, 3.07, -10.498], [1.707, 0.957, -10.258], [2.012, 3.323, -8.41], [0.036, 6.632, -8.276], [7.623, 0.012, -8.276], [-1.848, 3.344, -8.21], [1.913, 1.108, -7.47], [0.093, 4.42, -7.455], [3.886, 4.442, -7.486], [5.749, 1.14, -7.424], [1.923, 1.11, -5.104], [0.0, 4.442, -5.104], [5.77, 1.11, -5.104], [3.846, 4.442, -5.104], [3.846, 2.221, -4.318], [1.923, 5.552, -4.318], [0.0, 2.221, -4.318], [-1.923, 5.552, -4.318], [3.846, 2.221, -1.963], [1.923, 5.552, -1.963], [0.0, 2.221, -1.963], [-1.923, 5.552, -1.963], [-1.923, 3.331, -1.178], [-3.846, 6.662, -1.178], [1.923, 3.331, -1.178], [0.0, 6.662, -1.178], [-1.923, 3.331, 1.178], [-3.846, 6.662, 1.178], [1.923, 3.331, 1.178], [0.0, 6.662, 1.178], [0.0, 4.442, 1.963], [1.923, 1.11, 1.963], [3.846, 4.442, 1.963], [5.77, 1.11, 1.963], [0.0, 4.442, 4.318], [1.923, 1.11, 4.318], [3.846, 4.442, 4.318], [5.77, 1.11, 4.318], [1.923, 5.552, 5.104], [3.846, 2.221, 5.104], [-1.923, 5.552, 5.104], [0.0, 2.221, 5.104], [4.82, 4.312, 7.085], [-0.194, 4.344, 7.119], [3.134, 1.873, 7.268], [2.134, 5.623, 7.47], [0.624, 1.645, 7.499], [-1.725, 6.453, 7.511], [4.23, 0.231, 8.587], [4.063, 6.102, 8.595], [2.059, 3.471, 8.61], [5.507, 2.675, 8.847], [-0.019, 2.998, 9.308], [-1.05, 5.279, 9.767], [3.83, 3.544, 10.27], [7.04, 1.026, 10.272], [4.748, 1.226, 10.57], [4.536, 5.678, 10.734], [1.599, 5.22, 11.123], [1.888, 1.601, 11.16], [-1.411, 3.351, 11.738], [-0.837, 6.151, 11.905], [3.552, 3.435, 12.467], [6.771, 0.397, 12.319], [4.599, 1.155, 13.147], [4.668, 5.564, 13.176], [1.089, 3.335, 13.207], [5.654, 3.362, 14.174], [2.162, 5.46, 13.998], [2.174, 1.126, 13.835], [-0.473, 5.555, 14.557], [7.26, 1.186, 14.71], [3.309, 3.284, 15.074], [4.726, 1.008, 15.774], [0.601, 3.573, 15.493], [4.633, 5.657, 15.582], [6.033, 3.118, 16.541], [2.076, 5.53, 16.456], [2.226, 0.873, 16.4], [-0.378, 5.363, 17.251], [7.321, 0.807, 17.3], [3.697, 2.761, 17.495], [4.851, 0.733, 18.454], [0.96, 3.076, 17.958], [4.735, 5.263, 18.104], [6.087, 3.162, 18.978], [2.242, 5.048, 18.966], [2.022, 0.884, 18.788]]}}], "notes_on_the_results": {"notes": ["in its cell the two crystals have mixed, so the interface isn't abrupt: the barrier there is that of the mixed layer found, and not of the contact's own crystal and face, and the interface energy includes the heat of that reaction, as far as this thin cell and short search let it go", "the search could add or remove atoms at the chemical potentials given, as if from a reservoir, and the interface energy includes what that gained; had the two crystals been their only source, with pure elements left over, the same cells would give 0.59 J/m², or less if those elements reacted in turn"]}, "run_times": ["structure search with the learned potential PET-MAD (107 atoms): 368 s on 16 vCPUs (Intel Xeon).", "r²SCAN relaxation in our DFT code (107 atoms): 81 s on 16 vCPUs (Intel Xeon).", "r²SCAN single point in our DFT code (107 atoms): 297 s on 16 vCPUs (AMD EPYC)."]}